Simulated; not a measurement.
{"formula": "Mn2Ge", "space_group": "P6_3/mmc", "property": "dilute substitutional solute", "of": {"solute": "Ba"}, "method": {"name": "r²SCAN supercell, relaxed in a fixed cell and corrected for its strain", "program": "dft", "known_error": "In pure non-magnetic metals, plain r²SCAN missed 22 measured heats of solution by 0.13 eV on average and up to 0.5, 32 changes of volume by 0.6 Å³ and up to 3.8, with transition metals' the worst, and 18 bindings with a vacancy by 0.07 eV and up to 0.2, and all three heats at saturation were 0.3 to 0.7 eV too high; no compound was checked; no magnet was checked in this functional."}, "notes": ["One atom of Ba took the place of one of Mn or Ge in an antiferromagnetic supercell of 72 atoms that repeats every 10.2 Å, and the atoms were relaxed in the fixed cell. Each of five unlike sites was calculated.", "An element's sites are numbered in the order in which the structure lists them.", "The remaining notes are on the crystal's structure and ground state.", "A real form can lie above another if it is made at high pressure or temperature. DFT can also misrank two forms, as r²SCAN puts rutile above anatase, and hcp Co above bcc.", "A non-collinear magnetic order, of which none was calculated, may be lower.", "r²SCAN can give a metal moments that are too large, or that the real one lacks, and can choose the wrong order.", "r²SCAN's large moments on Mn made several metals' volumes over 5% too large in our tests."], "caution": "The crystal's structure or ground state is in some doubt; see the notes after the results.", "structure": {"cell": {"a": 4.326, "c": 5.338}, "sites": [["Mn", "2a", 0, 0, 0], ["Mn", "2c", "1/3", "2/3", 0.25], ["Ge", "2d", "1/3", "2/3", 0.75]], "relaxed_in": "r²SCAN", "starting_structure": "a calculated one from the Materials Project"}, "values": {"replaces": "Mn", "site": ["Mn", "2a", 0, 0, 0], "heat_of_solution_from_its_element_eV": 3.28, "chemical_potential_of_the_replaced_atom_for_that_heat_from_its_element_eV": -0.09, "heat_of_solution_at_saturation_eV": 4.83, "change_of_volume_Å3_per_solute_atom": 35.1}, "ground_state": {"method": "r²SCAN", "program": "dft", "energy_above_hull_meV_per_atom": 29, "magnetic_order": "antiferromagnetic"}, "notes_on_the_results": {"notes": ["Its heat of solution on Mn1 is 3.28 eV, counted from bcc Ba (space group Im-3m). By these energies the host lies above a mixture of other phases, and so can't grow in equilibrium. The conditions that those would set stand in for its growth, with a chemical potential, counted from the element at 0 K, of −0.09 eV for Mn. The heat would be 3.39 eV on Mn2, 3.75 eV on Mn2, 3.94 eV on Ge and 4.30 eV on Ge. At saturation the heat on Mn1 is 4.83 eV, with chemical potentials, counted from the elements at 0 K, of −1.55 eV for Ba and −0.09 eV for Mn, in equilibrium with solid Mn₅Ge₃ from the Materials Project, solid Mn₅Ge₂ from the Materials Project and solid BaMn₂Ge₂ from the Materials Project. The higher the heat at saturation, the less dissolves. The host lies 29 meV per atom above its competing phases of other formulas, and is taken as level with them for the chemical potentials, which is a convention: setting them by the host and some of those phases could move a heat by many times that much.", "With the Ba on Mn1, relaxing moves the nearest atoms: 8 Mn by 0.15 Å outwards on average; 6 Ge by 0.20 Å outwards. The Ba ends 0.03 Å off the site, and as nearest neighbours has 8 Mn at 2.79 to 3.00 Å and 6 Ge at 3.00 to 3.07 Å. By the cell's stress and the host's bulk modulus, each atom of Ba would swell the crystal by 35.1 Å³, or 244% of a mean atom's volume. For the fixed cell's strain, 0.21 eV has been taken off its energy there. For a large misfit, larger cells changed the heats by up to 0.2 eV in our three tests, and may change them by more. One Ge lies 6.7 Å away, about as far as the supercell reaches, yet its bond to one Mn, which is 4.3 Å from the defect, goes from 2.82 to 2.94 Å. So the distortion may be that of the defect and its copies together, and a lone one's may differ. The Ba itself has next to no moment. The cell has a net moment of 4.18 μB.", "On Mn2 the Ba would change the volume by +40.4 Å³, and has 5 Ge at 2.86 to 2.93 Å and 6 Mn at 3.01 to 3.09 Å. On Mn2 it would change the volume by +38.1 Å³, and has 5 Ge at 2.83 to 2.93 Å and 6 Mn at 3.00 to 3.10 Å. On Ge it would change the volume by +27.4 Å³, and has 11 Mn at 2.72 to 3.01 Å. On Ge it would change the volume by +27.9 Å³, and has 11 Mn at 2.77 to 3.03 Å.", "No site between the atoms was calculated. Each cell was relaxed again after the Ba had been pushed 0.3 Å off its place, so that no symmetry could hold it. That gained no more than 0.02 eV. A lower form may still have been missed. Zero-point motion and the entropy of vibrations are left out.", "The remaining notes are on the crystal's structure and ground state.", "Another structure of this formula, one built by analogy with a form of Ni₂Ge, in space group Pnma, lies 15 meV per atom below the crystal.", "In its magnetic order, a distortion strains the crystal by up to 0.6% and shifts atoms by up to 0.03 Å, which is averaged out in the structure that is given."]}, "run_times": {"this_property": ["Choice of a supercell: 2 s on 16 vCPUs (AMD EPYC).", "r²SCAN single point (12 atoms, 1,080 k-points, spin-polarised): 52 s on 16 vCPUs (AMD EPYC).", "r²SCAN single point, 6 runs (spin-polarised): from 46 s (12 atoms, 1,080 k-points) to 11 min (72 atoms, 180 k-points) on 16 vCPUs (AMD EPYC), summing to 42 min.", "r²SCAN single point (72 atoms, 180 k-points, spin-polarised): 18 min on 32 vCPUs (Intel Xeon).", "r²SCAN relaxation in a fixed cell, 15 runs (72 atoms, 18 k-points, spin-polarised): from 2.5 min (5 steps) to 5.4 min (7 steps) on 16 vCPUs (AMD EPYC), summing to 59 min.", "Together these used 37 vCPU-hours.", "Its runs, timed or not, include those on the perfect crystal, but not any shared ones behind its elements' energies and its competing phases."]}}